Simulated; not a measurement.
{"formula": "LaZrRh2", "space_group": "P4/mmm", "property": "optical response and colour of a metal", "method": {"name": "r²SCAN", "program": "dft", "known_error": "In our tests on 21 metals, its reflectance near 633 nm missed the measured one by 4 percentage points in the median, but by 19 to 28 in copper, TiN and AuAl₂, and in an earlier test by 38 in VN."}, "notes": ["The spectrum is that of independent particles, without local fields or spin–orbit coupling. The free electrons' damping isn't calculated, but taken as 0.1 eV. The transitions between bands are smeared by 0.1 eV, and their lifetimes, which would smooth peaks and dips, are left out.", "A reflectance is a flat surface's at normal incidence, and the colour is that of its mirror reflection in daylight. They and ε are means over polarisations. The film is free-standing and has that mean ε, and the sunlight is AM1.5G. The sphere is far smaller than the wavelength, and a value for a range is a mean over photon energy. The dip is the lowest clear local minimum from 390 to 750 nm, and its place is only rough.", "r²SCAN misplaces the f levels of La, so the transitions from or to them are unreliable.", "The lowest plasmon is taken as the first energy at which ε₁ rises through zero with an ε₂ under 2, or under 5 if that zero is sharp. The strongest peak of energy loss can lie far higher. Over 8 eV ε₁ often grazes zero, so the plasmon can be many eV wide, and another zero could have counted. Its energy hasn't been tested against measurement."], "values": {"unscreened_plasma_energy_of_free_electrons_eV": 4.45, "least_unscreened_plasma_energy_over_polarisations_eV": 4.32, "polarisation_of_plasmon_and_onset": "none, as they are those of the mean ε", "lowest_plasmon_eV": 11.37, "interband_onset_eV": null, "reflectance_percent": {"450 nm": 41, "550 nm": 51, "633 nm": 55, "650 nm": 56}, "permittivity_at_633_nm": {"ε1": -2.9, "ε2": 18}, "dip_in_reflectance": {"wavelength_nm": 440, "reflectance_percent": 40}, "interband_ε2": {"0.5 eV": 55, "0.75 eV": 39, "1 eV": 35, "1.25 eV": 31, "1.5 eV": 28, "2 eV": 18, "3 eV": 13, "5 eV": 11}, "plasmonic_quality_−ε1/ε2_at_633_nm": 0.16, "colour_CIELAB": {"L*": 77, "a*": -1, "b*": 9, "C*": 10}, "sunlight_absorbed_by_an_opaque_piece_percent": 41, "daylight_through_a_10_nm_film_percent": 27, "width_of_hyperbolic_range_eV": 0.0, "absorption_of_a_small_sphere_in_water_um2_per_um3": {"400 to 700 nm": 16, "700 to 1350 nm": 5.1}, "mean_interband_ε2_from_800_to_2500_nm": 36}, "structure": {"cell": {"a": 3.32, "c": 7.308}, "sites": [["La", "1a", 0, 0, 0], ["Zr", "1b", 0, 0, 0.5], ["Rh", "2h", 0.5, 0.5, 0.2952]], "relaxed_in": "r²SCAN", "starting_structure": "a calculated one from the Alexandria database"}, "ground_state": {"method": "r²SCAN", "program": "dft", "energy_above_hull_meV_per_atom": 96, "magnetic_order": "none"}, "notes_on_the_results": {"notes": ["The free electrons' plasma energy is 4.45 eV (4.5 across c and 4.3 along c). The mean ε₁ first rises through zero at 2.59 eV, but with an ε₂ of 13 that is too damped to count as a plasmon. The lowest zero that is sharp, or has little loss, is the plasmon at 11.37 eV.", "Up to 8 eV, the mean ε₂ of the transitions between bands has a local peak of 17 at 3.5 eV. It is already over 1 at 0.3 eV, the lowest energy that is looked at, so no onset is given. A clear window, in which it stays under 1 just above the plasmon, is looked for only where the plasmon lies under 5 eV.", "At 633 nm, by axis, ε is −0.54 + 16i across c and −7.6 + 23i along c. Depending on the polarisation, it reflects 51% across c and 63% along c, a contrast of 12 points.", "Between 0.5 and 5 eV, a small sphere of it in water absorbs with its most prominent peak at 2.68 eV, where its cross-section for each volume is 21 μm² per μm³ and ε is −1.3 + 13i for the polarisation that absorbs most. By 5 eV that cross-section has risen further, to 47. The sphere's plasmon needs ε₁ near −3.5 and a small ε₂.", "From 0.74 eV to 1.46 eV, ε₁ is negative for one polarisation and positive for another, and that is the widest of several such stretches. But to count as hyperbolic it has to be larger in size than ε₂ in both, and no such range is 0.05 eV wide. Within that stretch it comes nearest at 0.92 eV, where ε is −22 + 40i across c and 15 + 35i along c."]}, "run_times": {"this_property": ["r²SCAN single point with independent-particle optics (4 atoms, 726 k-points, 363-point k-mesh for the optics, 82 bands, k·p interpolation between the k-points): 58 s on 4 vCPUs (Intel Xeon)."]}}